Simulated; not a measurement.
{"formula": "Ra2VSi2O8", "space_group": "P4bm", "property": "Bader charges", "method": {"name": "r²SCAN+U (U = 1 eV on V), with Bader's analysis of the density", "program": "our DFT code", "known_error": "In our tests on over 100 crystals, our DFT code's and VASP's mean charges of an element differed by 0.01 e in the median, and by about 0.3 e at most, in perchlorates, where our DFT code's match a calculation with all the electrons."}, "notes": ["Sites are numbered by element in the order of the structure's list, and are given only where an element's atoms differ by 0.05 e or more.", "A Bader charge is not an oxidation state: in a salt it's usually smaller, and in an alloy it also counts how the atoms share the space.", "Our own script averages the atoms' charges, and gives any maximum of the density on a bond between two like atoms of a non-metal or metalloid to those atoms.", "The values leave out spin–orbit coupling.", "The remaining notes are on the crystal's structure and ground state.", "Nearly all the compounds of Ra from which the hull is built are copies of like elements' compounds, so a missing competing phase is likelier than usual.", "r²SCAN+U can choose the wrong magnetic order, or give one to a crystal that really has none.", "A U can give moments to a compound with one d electron that really has none, as it does the metal SrVO₃, and VO₂, whose ions really pair."], "caution": "The crystal's structure or ground state is in some doubt; see the notes after the results.", "structure": {"cell": {"a": 8.566, "c": 5.381}, "sites": [["Ra", "4c", 0.1719, 0.6719, 0], ["V", "2a", 0, 0, 0.466], ["Si", "4c", 0.3709, 0.8709, 0.4819], ["O", "2a", 0, 0, 0.7684], ["O", "2b", 0.5, 0, 0.3735], ["O", "4c", 0.372, 0.872, 0.7781], ["O", "8d", 0.0766, 0.2062, 0.3555]], "relaxed_in": "r²SCAN+U (U = 1 eV on V)", "starting_structure": "a guess, made by putting other elements into another crystal's structure, with its cell estimated from like compounds, by learned potentials and a fit to DFT's volumes"}, "values": {"mean_charges_e": {"Ra": 1.7, "V": 2.17, "Si": 3.31, "O": -1.52}, "charges_of_unlike_sites_e": {"O1": -0.99, "O2": -1.71, "O3": -1.64, "O4": -1.55}, "mean_basin_volumes_Å3": {"Ra": 27.8, "V": 8.1, "Si": 2.9, "O": 16.0}}, "ground_state": {"method": "r²SCAN+U", "program": "our DFT code", "energy_above_hull_meV_per_atom": 0, "magnetic_order": "antiferromagnetic", "kind_of_order_is_decided_in_this_method": false}, "notes_on_the_results": {"notes": ["The remaining notes are on the crystal's structure and ground state.", "The magnetic order is undecided, since the lowest states are too close to rank with confidence.", "The gap depends on the order: in r²SCAN+U and on the same k-points, another state, with a net moment of 1.0 μB per formula unit, has a gap that is 0.11 eV narrower."]}, "run_times": {"this_property": ["Our DFT code, r²SCAN+U single point with Bader charges (26 atoms, 90 k-points, spin-polarised): 49 s on 16 vCPUs (Intel Xeon)."]}}